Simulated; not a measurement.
{"formula": "MgCr2O4", "space_group": "Cmcm", "property": "the elastic constants, and the bulk, shear and Young's moduli", "method": {"name": "small strains, starting from the crystal as relaxed in BLYP", "program": "our DFT code", "run_in": "BLYP", "as_run": ["Our DFT code strained the relaxed crystal, in BLYP."], "in_general": "The cell is strained slightly along each independent direction, its atoms are relaxed, and the elastic constants are read from the stresses, in the ground state's own method and magnetic order. The moduli are Hill's means for a dense polycrystal at 0 K. They say how a perfect crystal gives at first, and nothing of when it yields or breaks. Our DFT code, VASP or ABINIT gives the forces and stresses, and our own scripts fit the constants to them. Outside our DFT code they also relax the atoms, and they correct VASP's stress for its cutoff."}, "notes": ["Our DFT code strained the relaxed crystal, in BLYP."], "structure": {"cell": {"a": 2.883, "b": 9.641, "c": 9.856}, "sites": [["Mg", "4c", 0, 0.1123, 0.25], ["Cr", "8f", 0, 0.368, 0.0716], ["O", "4a", 0, 0, 0], ["O", "4c", 0, 0.4629, 0.25], ["O", "8f", 0, 0.2711, 0.6137]], "relaxed_in": "BLYP", "starting_structure": "a calculated one from the Materials Project"}, "values": {"bulk_modulus_in_GPa": 172, "shear_modulus_in_GPa": 83, "Young's_modulus_in_GPa": 214}, "notes_on_the_results": {"notes": ["Elastic constants in GPa (atoms relaxed under strains of about 1%, x along a and y in the plane of a and b, averaged over magnetic domains): C₁₁ = 322, C₁₂ = 107, C₁₃ = 67.1, C₂₂ = 324, C₂₃ = 114, C₃₃ = 326, C₄₄ = 112, C₅₅ = 34.4, C₆₆ = 85.6.", "A polycrystal, by Hill's mean: bulk modulus 172 GPa, shear modulus 82.9 GPa, Young's modulus 214 GPa, Poisson's ratio 0.29."]}, "run_times": {"this_calculation": ["Our DFT code, BLYP relaxation in a fixed cell for the elastic constants, 9 runs (28 atoms, 90 k-points, spin-polarised): from 12 s (4 steps) to 32 s (5 steps) on 16 vCPUs, summing to 3.0 min."]}}